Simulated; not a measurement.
{"formula": "ZrO2", "space_group": "Pbca", "property": "vacancy", "of": {"defect": "Zr vacancy", "charge": 0}, "method": {"name": "r²SCAN supercell, relaxed in a fixed cell", "program": "dft", "known_error": "In 25 pure metals the vacancy's energy was 0.3 eV from the measured one on average and up to 1.1 eV off, and five vacancies other than O's in compounds with a gap were 0.2 to 1.1 eV too low; no alloy or metallic compound was checked, and of magnetic compounds only two oxides, whose O vacancies were 0.3 and 0.9 eV too high."}, "notes": ["Those differ slightly, which adds to the error of any difference between the runs, and can by itself fail a check.", "It is in a supercell of 96 atoms that repeats every 10.5 Å.", "In the compound the chemical potential of Zr is at most its element's, and wherever it is lower, the vacancy costs less by as much.", "Only the neutral defect was calculated, though in a crystal with a gap a charged one may cost less.", "The remaining notes are on the crystal's structure and ground state.", "The gap in r²SCAN is typically 20 to 30% too narrow, by our tests."], "caution": "Some of these results are doubtful; see the notes after them.", "values": {"formation_energy_with_its_atom_put_in_its_element_eV": 15.67, "the_same_with_no_atom_moved_eV": 18.66, "element_as": "ω-Zr (space group P6/mmm, lower in r²SCAN than its usual form)", "change_of_net_moment_muB": 2.0}, "structure": {"cell": {"a": 5.099, "b": 10.092, "c": 5.27}, "sites": [["Zr", "8c", 0.247, 0.1156, 0.0342], ["O", "8c", 0.0021, 0.0222, 0.7388], ["O", "8c", 0.1277, 0.7104, 0.3742]], "relaxed_in": "r²SCAN", "starting_structure": "a calculated one from the Materials Project"}, "ground_state": {"method": "r²SCAN", "program": "dft", "energy_above_hull_meV_per_atom": 13, "magnetic_order": "none"}, "notes_on_the_results": {"notes": ["Relaxing moves the nearest atoms: 7 O by between 0.87 Å inwards and 0.47 Å outwards. The distances that shorten by 0.4 Å or more, to under 3.6 Å, are 1 O–O from 2.75 to 1.22 Å, 1 O–Zr from 3.36 to 2.79 Å, 1 O–Zr from 4.06 to 3.58 Å, 1 O–O from 3.74 to 3.04 Å, 1 O–O from 3.81 to 3.41 Å and 1 O–O from 4.21 to 3.42 Å.", "The crystal's gap in r²SCAN is 4.28 eV, and the vacancy leaves 2.0 empty states in it, about 1.1 eV above the valence band. Its filled levels lie up to about 0.1 eV above the valence band.", "Many real oxides, nitrides and halides trap a hole on one or two anions beside a cation's vacancy, and a functional without exact exchange tends to spread it. So such a vacancy's empty levels may lie much deeper in the gap, and nothing here shows that it is a shallow acceptor.", "A learned potential (PET-OMat) gave DFT its first guess. It also pushed the atoms around this vacancy to look for other minima, and the lowest that it reached in that way led DFT to the form that counts. Such a search can miss a still lower one. Six further starting structures for DFT had a new bond or two between the vacancy's anions. Those gave no clearly lower form. Also relaxed: the same site from a starting structure with bonded anions, 1.22 eV higher (its largest move is O's 1.62 Å, its shortest new contact is O–O at 1.41 Å and its highest filled level lies about 0.3 eV above the valence band); the same site from a starting structure with bonded anions, 1.26 eV higher (its largest move is O's 1.37 Å, its shortest new contact is O–O at 1.40 Å and its highest filled level lies about 0.9 eV above the valence band); the same site from the undistorted crystal, 1.39 eV higher (its largest move is O's 0.66 Å and its shortest new contact is O–O at 1.50 Å); the same site from a starting structure with bonded anions, 1.44 eV higher; the same site from a starting structure with bonded anions, 2.06 eV higher; the same site from a starting structure with bonded anions, 2.32 eV higher.", "The remaining notes are on the crystal's structure and ground state.", "The crystal lies 13 meV per atom above another structure of this formula, a measured one (COD 2300296) in space group P2_1/c."]}, "run_times": {"this_property": ["The learned potential PET-OMat, relaxations of a supercell with a vacancy (95 atoms, 1 defect position): 76 s on 16 vCPUs (Intel Xeon).", "r²SCAN relaxation in a fixed cell, 13 runs (9 k-points): from 66 s (96 atoms, 6 steps) to 4.1 min (95 atoms, 27 steps) on 16 vCPUs, summing to 36 min.", "r²SCAN single point, 19 runs (95 atoms, spin-polarised): from 64 s (9 k-points) to 3.0 min (3×3×3 k-mesh) on 16 vCPUs (AMD EPYC), summing to 28 min.", "r²SCAN single point, 2 runs (24 atoms): 10 s (36 k-points) and 20 s (108 k-points) on 4 vCPUs (AMD EPYC).", "r²SCAN single point, 5 runs (95 atoms, 9 k-points, spin-polarised): 2.0 to 4.0 min each on 16 vCPUs (AMD EPYC), summing to 16 min.", "Together these used 22 vCPU-hours.", "Its runs, timed or not, include those on the perfect crystal, but not any shared ones behind its element's energy."]}}